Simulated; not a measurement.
{"formula": "MoSeS", "space_group": "P-3m1", "property": "dielectric response", "method": {"name": "r²SCAN perturbation theory for the field, and r²SCAN+rVV10 finite displacements for the vibrations, at 0 K", "program": "dft"}, "notes": ["In our tests on crystals that have gaps under 1.5 eV and no Pb or Bi, the electronic permittivity was up to 40% off.", "The indices and the reflectance, at normal incidence, hold well below the gap and above the vibrations, and the polarisability is by Clausius and Mossotti's relation. A single permittivity is a mean over directions, and the single index and the reflectance follow from the mean electronic permittivity. The principal indices are listed lowest first, and the birefringence is their spread.", "Tensors have x along a and y in the plane of a and b, and a Born tensor is that of the atom at its site's listed position, with a row for each direction of the field.", "The listed frequencies are harmonic, at Γ and transverse, with each degenerate set given once. Stability away from Γ wasn't calculated."], "caution": "The crystal's structure or ground state is in some doubt; see the notes after the results.", "structure": {"cell": {"a": 3.238, "c": 12.775}, "sites": [["Mo", "2d", "1/3", "2/3", 0.2401], ["Se", "2d", "1/3", "2/3", 0.6276], ["S", "2d", "1/3", "2/3", 0.8791]], "relaxed_in": "r²SCAN+rVV10", "starting_structure": "a calculated one from the Open Quantum Materials Database"}, "values": {"static_permittivity": 12.6, "electronic_permittivity": 12.4, "ionic_permittivity": 0.23, "refractive_index": 3.52, "principal_refractive_indices": [2.498, 3.931, 3.931], "birefringence": 1.433, "reflectance_below_the_gap": 0.311, "electronic_polarisability_Å3_per_formula_unit": 11.0, "static_permittivity_tensor": [[15.8, 0, 0], [0, 15.8, 0], [0, 0, 6.28]], "electronic_permittivity_tensor": [[15.5, 0, 0], [0, 15.5, 0], [0, 0, 6.24]], "born_charges_e": [{"site": "Mo", "mean": -1.03, "tensor": [[-1.26, 0, 0], [0, -1.26, 0], [0, 0, -0.59]]}, {"site": "Se", "mean": 0.7, "tensor": [[0.89, 0, 0], [0, 0.89, 0], [0, 0, 0.31]]}, {"site": "S", "mean": 0.33, "tensor": [[0.36, 0, 0], [0, 0.36, 0], [0, 0, 0.27]]}], "infrared_active_frequencies_cm-1": [207, 293, 352, 440], "permittivity_that_each_adds": [0.11, 0.0, 0.1, 0.01], "other_optical_frequencies_cm-1": [27, 48, 209, 297, 352, 445], "highest_polar_longitudinal_frequency_cm-1": 441}, "measured": ["Measured on MoSSe (Janus 2H-type monolayer, P3m1): highest zone-centre phonon 444 cm⁻¹ (monolayer, 10 K, Raman).", "Measured on MoSSe (P3m1): highest zone-centre phonon 442 cm⁻¹ (film, 1 layer, 10 K, Raman)."], "ground_state": {"method": "r²SCAN+rVV10", "program": "dft", "energy_above_hull_meV_per_atom": 10, "magnetic_order": "none"}, "notes_on_the_results": {"notes": ["Of the 0.23 that the ions add to the mean permittivity, 0.11 comes from the vibration at 207 cm⁻¹ (kinetic energy 58% Se, 28% S and 15% Mo) and 0.10 from that at 352 cm⁻¹ (57% S and 39% Mo). The polar vibrations' mean frequency, weighted by what each adds and taken over inverse squares, is 254 cm⁻¹.", "The lowest optical vibration's kinetic energy is 46% Mo, 38% Se and 15% S, and the highest one's 67% S and 32% Mo.", "The structure's symmetry forbids piezoelectricity.", "The remaining notes are on the crystal's structure and ground state.", "At its size, the gap in r²SCAN+rVV10 is typically 20 to 40% too narrow, by our tests, and can be under half the real one."], "on_the_method": {"known_error": "In our tests against measurements, in r²SCAN, electronic permittivities over 5, in transition metals' compounds, were typically 16% too high (12 crystals), and static ones under 20 in those compounds were 13% off (10, mostly measured at room temperature)."}}, "run_times": {"this_property": ["r²SCAN+rVV10 finite-difference Γ-point phonons with their ground state (6 atoms, 225 k-points): 20 s on 16 vCPUs (Intel Xeon).", "r²SCAN DFPT permittivity and Born charges with their ground state (6 atoms, 225 k-points, further k-points of its own for the field's response): 11 s on 16 vCPUs (AMD EPYC).", "Together these used 8.3 vCPU-minutes."]}}